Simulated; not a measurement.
{"formula": "CrW3S8", "space_group": "P-6m2", "property": "magnetic ground state among collinear orders", "method": {"name": "r²SCAN+rVV10", "program": "dft", "known_error": "On metals of V to Ni other than oxides and halides in our tests, it told rightly whether a magnet has a net moment or is an antiferromagnet in 82 of 96, made strong magnets' net moments 14% too large on average, and gave moments to 13 of 22 that have no magnetic order. Its competing phases and elements may have used one too. Put on one zero, their energies agreed within 0.13 meV per atom in nine of ten, but about one magnetic run in fifty ended in another state."}, "notes": ["The moments are spins alone, and a site's is that within a sphere whose radius is about 0.4 of its atom's shortest bond.", "A label such as S2 counts that element's sites, in the structure's order.", "The values with spin–orbit coupling rest on a further run, with no atom moved and the spins started along c. All the others leave it out.", "r²SCAN+rVV10 can give a metal moments that are too large, or that the real one lacks, and can choose the wrong order."], "caution": "Some of these results are doubtful; see the notes after them.", "structure": {"cell": {"a": 3.165, "c": 24.793}, "sites": [["Cr", "1a", 0, 0, 0], ["W", "1d", "1/3", "2/3", 0.5], ["W", "2g", 0, 0, 0.2488], ["S", "2g", 0, 0, 0.437], ["S", "2h", "1/3", "2/3", 0.0582], ["S", "2i", "2/3", "1/3", 0.1857], ["S", "2i", "2/3", "1/3", 0.3118]], "relaxed_in": "r²SCAN+rVV10", "starting_structure": "a calculated one, made by putting other elements into a structure from the Materials Project or the Crystallography Open Database and relaxing it with the learned potential PET-OMat"}, "values": {"magnetic_order": "antiferromagnetic", "kind_of_order_is_decided_in_this_method": true, "net_moment_μB_per_formula_unit": 0.0, "site_moments_μB": {"Cr": [1.7, -1.7], "S2": [0.05, -0.05]}, "with_spin_orbit": {"sizes_of_spin_moments_μB": {"Cr": 1.7}}, "without_it_on_the_same_k_points": {"sizes_of_spin_moments_μB": {"Cr": 1.7}}, "list_of_orders": [{"order": "the ground state's order (spins opposed in 2/3 of the Cr–Cr pairs at 3.15 Å, 1/3 at 5.45 Å and none at 24.88 Å)", "energy_meV_per_magnetic_atom": -191}, {"order": "spins opposed in 2/3 of the Cr–Cr pairs at 3.15 Å, 2/3 at 5.45 Å and none at 24.88 Å", "energy_meV_per_magnetic_atom": -160}, {"order": "spins opposed in 2/3 of the Cr–Cr pairs at 3.15 Å, 2/3 at 5.45 Å and all at 24.88 Å", "energy_meV_per_magnetic_atom": -160}, {"order": "no moments", "energy_meV_per_magnetic_atom": 0}]}, "ground_state": {"method": "r²SCAN+rVV10", "program": "dft", "energy_above_hull_meV_per_atom": 48}, "notes_on_the_results": {"notes": ["By their coarse meshes of k-points, the list's energies can be several meV off.", "Spins are opposed in 2/3 of the Cr–Cr pairs at 3.16 Å. The spins form (110) layers 1.6 Å apart, two up and two down.", "This is the lowest state found from 13 collinear starts. The list's distances and energies, per Cr, are from rougher runs with fewer k-points, on the structure relaxed from parallel spins. With the two compared states relaxed and with the full k-points, this state lies 211 meV per Cr below the state without moments. The list leaves out further states, from +106 up.", "By our own fit to the orders' energies, the Cr–Cr pairs at 3.15 Å favour opposed spins, yet this order has 1/3 of them parallel. So a non-collinear order, which this search leaves out, is likely to be lower.", "In its magnetic order, a distortion shifts atoms by up to 0.01 Å, which is averaged out in the structure that is given.", "The ground state's bands, in r²SCAN+rVV10, touch or overlap only slightly, and that functional can close a real gap."]}}